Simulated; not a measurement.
{"formula": "C9H8N4O2S", "space_group": "P-1", "property": "electric field gradients and quadrupole couplings", "method": {"name": "r²SCAN+rVV10", "program": "dft", "known_error": "In our tests on 74 crystals, 83 quadrupole couplings of various elements lay typically 10% from the measured ones, and within 25% four times in five, though small ones can be far off."}, "notes": ["The gradients are for atoms at rest. Vzz is the tensor's principal value of largest size. A coupling is the size of eQVzz/h, for the isotope's tabulated quadrupole moment Q (Stone, IAEA, INDC(NDS)-0833, 2021). A site's number counts its element's sites in the structure's order.", "Our tests had no ²H, and no ¹⁴N in a molecule. Where water or a CH₃, NH₃ or NH₄ group turns, a measured coupling is an average, and can be far smaller."], "caution": "Some of these results are doubtful; see the notes after them.", "values": {"sites": {"C1": {"Vzz_1e21_V_per_m2": 2.97, "asymmetry": 0.22}, "C2": {"Vzz_1e21_V_per_m2": -3.08, "asymmetry": 0.68}, "C3": {"Vzz_1e21_V_per_m2": 3.29, "asymmetry": 0.26}, "C4": {"Vzz_1e21_V_per_m2": 2.78, "asymmetry": 0.36}, "C5": {"Vzz_1e21_V_per_m2": -1.39, "asymmetry": 0.86}, "C6": {"Vzz_1e21_V_per_m2": 3.02, "asymmetry": 0.09}, "C7": {"Vzz_1e21_V_per_m2": 3.61, "asymmetry": 0.11}, "C8": {"Vzz_1e21_V_per_m2": -1.73, "asymmetry": 0.53}, "C9": {"Vzz_1e21_V_per_m2": -2.06, "asymmetry": 0.26}, "H1": {"Vzz_1e21_V_per_m2": 2.62, "asymmetry": 0.02, "isotope": "2H", "quadrupole_coupling_size_MHz": 0.181, "highest_NQR_line_MHz": 0.137}, "H2": {"Vzz_1e21_V_per_m2": 2.89, "asymmetry": 0.04, "isotope": "2H", "quadrupole_coupling_size_MHz": 0.199, "highest_NQR_line_MHz": 0.152}, "H3": {"Vzz_1e21_V_per_m2": 2.87, "asymmetry": 0.24, "isotope": "2H", "quadrupole_coupling_size_MHz": 0.198, "highest_NQR_line_MHz": 0.16}, "H4": {"Vzz_1e21_V_per_m2": 2.85, "asymmetry": 0.04, "isotope": "2H", "quadrupole_coupling_size_MHz": 0.197, "highest_NQR_line_MHz": 0.15}, "H5": {"Vzz_1e21_V_per_m2": 2.74, "asymmetry": 0.04, "isotope": "2H", "quadrupole_coupling_size_MHz": 0.189, "highest_NQR_line_MHz": 0.144}, "H6": {"Vzz_1e21_V_per_m2": 3.56, "asymmetry": 0.18, "isotope": "2H", "quadrupole_coupling_size_MHz": 0.246, "highest_NQR_line_MHz": 0.196}, "H7": {"Vzz_1e21_V_per_m2": 2.91, "asymmetry": 0.05, "isotope": "2H", "quadrupole_coupling_size_MHz": 0.201, "highest_NQR_line_MHz": 0.153}, "H8": {"Vzz_1e21_V_per_m2": 2.71, "asymmetry": 0.05, "isotope": "2H", "quadrupole_coupling_size_MHz": 0.187, "highest_NQR_line_MHz": 0.143}, "O1": {"Vzz_1e21_V_per_m2": -22.1, "asymmetry": 0.67, "isotope": "17O", "quadrupole_coupling_size_MHz": 13.7, "highest_NQR_line_MHz": 3.82}, "O2": {"Vzz_1e21_V_per_m2": -22.1, "asymmetry": 0.66, "isotope": "17O", "quadrupole_coupling_size_MHz": 13.7, "highest_NQR_line_MHz": 3.83}, "N1": {"Vzz_1e21_V_per_m2": -8.2, "asymmetry": 0.39, "Vzz_axis": "at 87° to the line to its nearest atom, an H", "isotope": "14N", "quadrupole_coupling_size_MHz": 4.05, "highest_NQR_line_MHz": 3.44}, "N2": {"Vzz_1e21_V_per_m2": -2.48, "asymmetry": 0.05, "Vzz_axis": "at 62° to its shortest bond (to O)", "isotope": "14N", "quadrupole_coupling_size_MHz": 1.23, "highest_NQR_line_MHz": 0.937}, "N3": {"Vzz_1e21_V_per_m2": 7.9, "asymmetry": 0.52, "Vzz_axis": "at 44° to its shortest bond (to C)", "isotope": "14N", "quadrupole_coupling_size_MHz": 3.91, "highest_NQR_line_MHz": 3.43}, "N4": {"Vzz_1e21_V_per_m2": -8.63, "asymmetry": 0.5, "Vzz_axis": "at 45° to its shortest bond (to C)", "isotope": "14N", "quadrupole_coupling_size_MHz": 4.26, "highest_NQR_line_MHz": 3.73}, "S": {"Vzz_1e21_V_per_m2": 16.3, "asymmetry": 0.81, "isotope": "33S", "quadrupole_coupling_size_MHz": 27.3, "highest_NQR_line_MHz": 15.1}}}, "structure": {"cell": {"a": 4.974, "b": 5.54, "c": 17.589, "alpha": 81, "beta": 85.32, "gamma": 79.02}, "sites": [["C", "2i", 0.065, 0.0443, 0.2169], ["C", "2i", 0.0841, 0.205, 0.1483], ["C", "2i", 0.0568, 0.8045, 0.9158], ["C", "2i", 0.1037, 0.1317, 0.778], ["C", "2i", 0.138, 0.3029, 0.7036], ["C", "2i", 0.2225, 0.982, 0.9102], ["C", "2i", 0.2473, 0.1432, 0.842], ["C", "2i", 0.3297, 0.0825, 0.4249], ["C", "2i", 0.3561, 0.1857, 0.65], ["H", "2i", 0.0573, 0.6451, 0.3246], ["H", "2i", 0.0389, 0.6767, 0.9682], ["H", "2i", 0.0267, 0.2301, 0.4991], ["H", "2i", 0.1822, 0.0575, 0.2649], ["H", "2i", 0.198, 0.4724, 0.7152], ["H", "2i", 0.253, 0.428, 0.4535], ["H", "2i", 0.3344, -0.0066, 0.9595], ["H", "2i", 0.379, 0.2804, 0.8383], ["O", "2i", 0.2926, 0.5203, 0.0816], ["O", "2i", 0.3712, 0.4047, 0.2023], ["N", "2i", 0.1828, 0.2662, 0.4596], ["N", "2i", 0.2613, 0.3895, 0.1436], ["N", "2i", 0.2717, 0.8568, 0.4305], ["N", "2i", 0.4523, 0.707, 0.3873], ["S", "2i", 0.38, 0.8795, 0.6346]], "relaxed_in": "r²SCAN+rVV10", "starting_structure": "a measured one from the Crystallography Open Database"}, "ground_state": {"method": "r²SCAN+rVV10", "program": "dft", "energy_above_hull_meV_per_atom": 354, "magnetic_order": "none"}, "notes_on_the_results": {"notes": ["By Löwdin's projections, N1's p orbital along the axis of Vzz holds 1.68 electrons, and the two across it 1.28 each on average; N3's p orbital along the axis of Vzz holds 1.00 electrons, and the two across it 1.43 each on average; N4's p orbital along the axis of Vzz holds 1.54 electrons, and the two across it 1.12 each on average. These counts move charge from anions to cations, so they compare only between sites with like neighbours, and to about 0.03 electron. In our tests such counts followed large changes of a gradient, but not always those of about 10%.", "Where the asymmetry is near 1, Vzz's sign and axis say little.", "The remaining notes are on the crystal's structure and ground state.", "Its volume ends 5% smaller than in the measured structure from which it began. The calculation leaves out thermal and zero-point expansion.", "In our tests on crystals of molecules, so narrow a gap in r²SCAN+rVV10 was typically 25 to 40% narrower than HSE06's, which may itself be too narrow."]}, "run_times": {"this_property": ["r²SCAN+rVV10 single point with electric field gradients (48 atoms, 98 k-points): 20 s on 16 vCPUs (AMD EPYC).", "r²SCAN+rVV10 single point (48 atoms, 98 k-points): 35 s on 16 vCPUs (AMD EPYC).", "Together these used 15 vCPU-minutes."]}}